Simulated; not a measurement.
{"property": "adsorption energy", "adsorbate": "Hdmae", "adsorbate_name": "2-dimethylaminoethanol", "adsorbate_formula": "C4H11NO", "surface": "α-cristobalite SiO₂(101) with 4.9 single silanols per nm²", "series": ["Adsorption of Hdmae on the metals, nitrides and oxides that meet in selective deposition, changing the surface"], "definition": "The energy of the slab with one adsorbate, less those of the relaxed clean slab and the free adsorbate, so that a negative one means binding. It has no zero-point, thermal or spin–orbit term.", "method": "Plane-wave PAW DFT, with a dipole correction and Gaussian smearing of 0.01 eV, extrapolated to none. r²SCAN+rVV10 relaxed the slabs at a cutoff of 570 eV with the Γ point. rev-vdW-DF2, RPBE-D3, HSE06-D3 and ωB97M-V are self-consistent single points on those structures, at 510 eV (570 for ωB97M-V). D3 is the dftd3 library's, with zero damping for RPBE and Becke–Johnson damping for HSE06. The free adsorbate is in a box, at Γ, relaxed from a conformer that the learned potential OrbMol chose. The DFT code's cutoffs are the middle of a smooth edge, and its single points have its search for lower electronic states. The slab's runs have no spin, and that with the adsorbate was tested for a magnetic state.", "slab": "The slab was cut from the bulk crystal, with two sheets of tetrahedra. Its lowest layers are held at the bulk's places, and their cut bonds are capped with H. Its top was annealed with the learned potential PET-MAD-S 1.6, and r²SCAN+rVV10 then chose among several forms. Its cell has 64 O, 32 Si and 16 H, and one adsorbate on one side, which is 0.61 per nm².", "search": "The learned potential PET-MAD with D3 and another learned potential proposed poses from 240 starts and 48 further moves. DFT took a few steps in 10 trials, and went on to relax 5. The search was for the whole molecule, and didn't look for its reactions, whose products may lie much lower. Starts were put in contact, so a barrier may lie between the gas and a structure here.", "known_errors": "Against 14 measured energies of small molecules on hydroxylated silica, r²SCAN+rVV10 failed our check. It missed them by 0.51 eV on average (95% of their mean), mostly binding too strongly, and changes between like cases by 0.30 eV (326%). The other methods' errors in the energies were 83% in rev-vdW-DF2, 78% in RPBE-D3, 101% in HSE06-D3 and 93% in ωB97M-V. All but one of those cases set a powder against the best site of a small patch of glass, which has deep hollows and strained Si. They leave out additions across a Si–O bond, by a rule made after the first results. On quartz, the one crystal, r²SCAN+rVV10's error was 5%. In 76 adsorptions of molecules on silicon and, less often, its oxide and nitride, mostly weak ones, the mean differences from our values corrected to CCSD(T) were 8% (0.05 eV) for r²SCAN+rVV10, 10% for rev-vdW-DF2, 12% for ωB97M-V, 15% for RPBE-D3 and 17% for HSE06-D3. In 70 random cases, two searches that were at least as thorough as this one differed by over 0.05 eV in five (by up to 1.2 eV, or about 50%), and in a sixth only one of them found a minimum with the molecule whole. So a lower structure is missed in a few per cent or more. In 25 cases, 1.3 to 2 times the area moved the energy by 0.02 eV on average (1%), and 0.19 at most. In 27 cases on nine crystalline faces, a slab half as thick again moved it by 0.01 eV on average (1%) and 0.08 at most, but on rutile TiO₂(110) the thickness moved it by up to 0.3 eV (12%).", "adsorption_energy_eV": {"r²SCAN+rVV10": -1.22, "rev-vdW-DF2": -1.15, "RPBE-D3": -1.05, "HSE06-D3": -1.21, "ωB97M-V": -1.1}, "agreement": "The 5 functionals agree on the sign. They span 0.17 eV, or 14% of r²SCAN+rVV10's value.", "log10_of_the_desorption_rate_per_s": {"about": "Only an estimate, which takes the binding energy for the barrier. Its prefactor of 1e16 per second is assumed, and could be off by two or three powers of ten. Each 0.1 eV of error in the energy is about another, and r²SCAN+rVV10 mostly binds too strongly, so the true rate is probably higher, and may lie outside the range. A reaction may come first.", "150 °C": {"r²SCAN+rVV10": 1, "range_over_the_functionals": [1, 3]}, "300 °C": {"r²SCAN+rVV10": 5, "range_over_the_functionals": [5, 7]}}, "in_r²SCAN+rVV10": {"geometry": {"about": "A bond here is a distance within 0.4 Å of the sum of two covalent radii, or 0.3 Å with H.", "binding": "No atom of it is within bonding distance of the surface. It donates 1 hydrogen bond and accepts 3 hydrogen bonds.", "hydrogen_bonds_ang": [{"surface O–H···N": 1.52}, {"adsorbate O–H···O": 1.71}, {"surface O–H···O": 1.75}, {"surface O–H···O": 1.92}], "height_of_its_lowest_O_over_the_outermost_O_ang": 0.88, "its_most_changed_bonds_free_and_adsorbed_ang": {"O–H": [[0.969, 0.988]], "C–O": [[1.415, 1.431]], "C–N": [[1.454, 1.467], [1.46, 1.473], [1.452, 1.464]]}, "largest_move_in_the_slab_but_for_H_ang": {"O": 0.53}, "shortest_distance_to_its_periodic_images_ang": 8.22}, "parts_of_the_energy_eV": {"straining_the_slab": 0.58, "straining_the_adsorbate": 0.11, "joining_the_two_in_those_shapes": -1.91}, "rVV10's_term_within_the_whole_eV": -0.31, "bader_charges_e": {"net_on_the_adsorbate's_atoms": 0.13, "at_its_closest_bonds_before_and_after": {"adsorbate N (which had bonds to 3 C)": [-1.05, -1.06], "adsorbate H (which had bonds to 1 O)": [0.57, 0.63], "surface O (which had bonds to 1 H and 1 Si)": [-1.46, -1.51], "surface H (which had bonds to 1 O)": [0.62, 0.61]}}, "dipole_of_the_free_adsorbate_debye": 2.58, "shift_of_the_vacuum_level_on_adsorption_eV": -0.73, "other_relaxed_structures": [{"binding": "No atom of it is within bonding distance of the surface. It accepts 2 hydrogen bonds.", "energy_from_the_same_zero_eV": -1.02}], "structure": {"about": "In Å, from the slab's nearest atom, with z along the outward normal.", "cell_ang": [[12.857, 0.0, 0.0], [-2.052, 12.692, 0.0], [0.0, 0.0, 29.0]], "adsorbate": ["C -1.45 -1.74 0.81", "N -0.54 -0.67 1.25", "C 0.60 -1.24 1.97", "C -1.23 0.34 2.07", "C -2.13 1.27 1.28", "O -1.40 2.20 0.48", "H -2.28 -1.32 0.23", "H -1.86 -2.29 1.66", "H -0.90 -2.43 0.17", "H 1.30 -0.45 2.22", "H 0.29 -1.76 2.88", "H 1.10 -1.96 1.32", "H -1.83 -0.16 2.85", "H -0.47 0.94 2.57", "H -2.72 1.86 1.98", "H -2.83 0.71 0.64", "H -0.85 1.69 -0.16"], "nearest_atoms_of_the_slab": ["H 0.00 0.00 0.00", "O 0.26 0.58 -0.84", "H -2.58 3.24 -0.28", "H -0.25 3.68 0.07", "O -3.71 -0.66 -1.83", "O 0.02 -3.83 -1.82", "O -3.22 3.73 -0.84", "O -2.56 1.68 -2.38", "O 0.40 4.30 -0.27", "Si 0.25 -0.08 -2.31", "Si -1.26 -4.82 -1.91", "O -1.60 -5.50 -0.46", "O -5.26 -2.37 -0.46", "O -1.24 -0.53 -2.76", "O -2.56 -3.94 -2.28", "O 1.12 -1.45 -2.32", "Si -2.71 0.13 -2.83", "Si -4.99 -1.65 -1.90", "H -5.09 -3.32 -0.43", "Si -3.39 3.07 -2.32", "Si 1.04 -3.00 -2.78", "H 3.75 -0.03 -0.39", "O 0.66 3.60 -2.89", "O 0.88 0.99 -3.34", "Si 0.47 4.79 -1.80", "O 4.17 -2.51 -0.84"]}}, "orbital_levels_from_the_vacuum_eV": {"about": "A thin slab's edges differ from a thick crystal's, and may be those of either face. An empty level within 1.2 eV of the vacuum is left out.", "r²SCAN+rVV10": {"clean_slab_over_the_whole_zone": {"highest_filled": -8.31, "lowest_empty": -1.59}, "free_adsorbate": {"highest_filled": -5.57}, "with_the_adsorbate_on_the_mesh": {"highest_filled": -6.44, "shares_of_those_on_the_adsorbate": [0.75]}}, "HSE06": {"clean_slab_over_the_whole_zone": {"highest_filled": -9.17, "lowest_empty": -1.4}, "free_adsorbate": {"highest_filled": -6.31}, "with_the_adsorbate_on_the_mesh": {"highest_filled": -7.16, "shares_of_those_on_the_adsorbate": [0.76]}}}, "runs_below": "They are those on the slab with its adsorbate, and any that ran out of memory. The references' had like inputs, and are left out with their warnings. The first steps were stopped after six on purpose, which the DFT code can call a failure.", "run_times": ["relaxations with a learned potential, and not DFT (129 atoms): 41 s on one shared H100.", "search for poses with the learned potential PET-MAD-S 1.6.0 and D3 (129 atoms): 1,983 s on 16 vCPUs (AMD EPYC).", "r²SCAN+rVV10 first steps from several poses in the DFT code, 3 runs (129 atoms): 203 to 526 s each on 8 vCPUs (AMD EPYC).", "r²SCAN+rVV10 relaxation, 5 runs (129 atoms): 41 to 344 s each on 8 vCPUs (AMD EPYC).", "r²SCAN+rVV10 single point, 3 runs (129 atoms): 173 to 283 s each on 8 vCPUs (AMD EPYC).", "rev-vdW-DF2 and RPBE single points (129 atoms): 53 s on 8 vCPUs (AMD EPYC).", "HSE06 single point (129 atoms): 12 s on one H200.", "ωB97M-V single point (129 atoms): 26 s on one H200."]}